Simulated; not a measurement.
{"formula": "Rb2YBiSe4", "space_group": "P2/m", "property": "lattice thermal conductivity", "of": {"temperature_K": 300}, "method": {"name": "the phonons' Boltzmann equation with three-phonon, four-phonon and isotope scattering, and wave-like tunnelling between branches, on forces from r²SCAN+rVV10", "program": "The DFT code, phono3py 4.13 and FourPhonon 1.3, with our own scripts for the force constants", "known_error": "In our test of r²SCAN near 300 K on 44 crystals that are bonded in three dimensions, it lay typically 13% above single crystals' measured values and 50% above polycrystals', and one in ten was off by a factor of 2."}, "notes": ["The crystal is taken as perfectly ordered, and any mixing of its elements on one kind of site, as in a solid solution, would usually lower the conductivity, and greatly if their masses differ widely.", "The conductivity is a mean over directions, for the perfect lattice as it is at 0 K, whether or not that survives to this temperature.", "The force constants were fitted to the forces in 178 randomly displaced supercells, with Born charges found by perturbation theory with r²SCAN.", "The strongest bonds set the cubic forces' share, which says little of a loosely held atom.", "The carriers' medians are weighted by the heat that each mode carries, and that of the free path needn't be the product of the other two. These medians follow whichever modes still carry the heat, so more scattering can raise them.", "Branches are counted from the lowest at each wavevector.", "The phonons' mesh has 1,377 wavevectors, and a listed mode's share of the heat is that of all its equivalent wavevectors together. The modes nearest Γ also stand for the longer waves that the mesh misses, so their shares, and those of the lowest frequencies, depend on the mesh.", "Tunnelling between branches is in the conductivity, and is left out of the shares of the heat and of the medians.", "An element's sites are numbered in the order in which the structure lists them.", "Wavevectors q are in the reciprocal axes of the conventional cell.", "The vibrations are calculated without spin–orbit coupling, which can shift them with such heavy atoms.", "The remaining notes are on the crystal's structure and ground state.", "Without spin–orbit coupling, the gap in r²SCAN+rVV10 of a compound of Pb, Bi or Po can be far wider than the real one, as it is in PbTe and Bi₂Te₃.", "With spin–orbit coupling a gap in r²SCAN+rVV10 is usually too narrow, so it needn't be nearer the real one than the gap without."], "values": {"conductivity_W_per_m_K": 1.9, "conductivity_by_axis_W_per_m_K": {"a": 2.0, "b": 2.4, "c": 1.5}, "principal_conductivities_W_per_m_K": [1.4, 2.0, 2.4], "isotopically_pure_conductivity_W_per_m_K": 2.0, "conductivity_in_100_nm_grains_W_per_m_K": 1.5, "conductivity_by_axis_within_one_100_nm_grain_W_per_m_K": {"a": 1.5, "b": 1.9, "c": 1.1}, "frequency_below_which_heat_is_carried_in_100_nm_grains_cm-1": {"50%": 48, "90%": 115}, "percent_of_heat_by_the_lowest_three_branches_in_100_nm_grains": 61, "lattice_thermal_diffusivity_mm2_per_s": 1.5, "isochoric_heat_capacity_MJ_per_m3_K": 1.31, "heat_carriers": {"median_free_path_nm": 17, "median_speed_km_per_s": 1.7, "median_lifetime_ps": 9.4, "percent_of_heat_capacity_that_carries_half_the_heat": 2.0}, "frequency_below_which_heat_is_carried_cm-1": {"50%": 39, "90%": 101}, "percent_of_heat_by_frequency_cm-1": {"0 to 20": 24, "20 to 40": 27, "40 to 60": 22, "60 to 80": 10, "80 to 100": 6, "100 to 120": 4, "120 to 140": 2, "over 140": 4}, "percent_of_heat_by_branch": {"1": 29, "2": 20, "3": 21, "4": 5, "5": 3, "6": 2, "7 to 24": 20}, "modes_that_carry_the_most_heat": [{"branch": 1, "at": "q = (0, 1/17, 1/9)", "equivalent_wavevectors": 4, "frequency_cm-1": 12, "speed_km_per_s": 2.0, "lifetime_ps": 160, "percent_of_heat": 2.7}, {"branch": 3, "at": "q = (1/9, 0, 0)", "equivalent_wavevectors": 2, "frequency_cm-1": 19, "speed_km_per_s": 3.6, "lifetime_ps": 76, "percent_of_heat": 2.6}, {"branch": 3, "at": "q = (0, 0, 1/9)", "equivalent_wavevectors": 2, "frequency_cm-1": 16, "speed_km_per_s": 3.4, "lifetime_ps": 84, "percent_of_heat": 2.3}, {"branch": 1, "at": "q = (1/9, 0, −1/9)", "equivalent_wavevectors": 2, "frequency_cm-1": 10, "speed_km_per_s": 1.8, "lifetime_ps": 240, "percent_of_heat": 2.0}, {"branch": 3, "at": "q = (0, 1/17, 0)", "equivalent_wavevectors": 2, "frequency_cm-1": 17, "speed_km_per_s": 3.7, "lifetime_ps": 44, "percent_of_heat": 1.4}, {"branch": 2, "at": "q = (1/9, 0, −1/9)", "equivalent_wavevectors": 2, "frequency_cm-1": 11, "speed_km_per_s": 1.8, "lifetime_ps": 150, "percent_of_heat": 1.2}, {"branch": 2, "at": "q = (0, 1/17, 1/9)", "equivalent_wavevectors": 4, "frequency_cm-1": 15, "speed_km_per_s": 2.8, "lifetime_ps": 34, "percent_of_heat": 1.1}, {"branch": 3, "at": "q = (1/9, 1/17, −1/9)", "equivalent_wavevectors": 4, "frequency_cm-1": 27, "speed_km_per_s": 3.6, "lifetime_ps": 18, "percent_of_heat": 1.0}], "heat_capacity_weighted_anharmonic_linewidth_percent_of_frequency": 2.4, "cubic_forces_at_classical_thermal_displacements_percent_of_harmonic": 21, "four_phonon_percent_of_heat_carrying_phonons_scattering": 8, "tunnelling_percent_of_conductivity": 7}, "structure": {"cell": {"a": 7.389, "b": 4.238, "c": 8.263, "beta": 107.09}, "sites": [["Rb", "1a", 0, 0, 0], ["Rb", "1e", 0.5, 0.5, 0], ["Y", "1f", 0, 0.5, 0.5], ["Bi", "1g", 0.5, 0, 0.5], ["Se", "2m", 0.227, 0, 0.6991], ["Se", "2n", 0.259, 0.5, 0.2973]], "relaxed_in": "r²SCAN+rVV10", "starting_structure": "a calculated one from the Alexandria database"}, "ground_state": {"method": "r²SCAN+rVV10", "program": "dft", "energy_above_hull_meV_per_atom": 0, "magnetic_order": "none"}, "notes_on_the_results": {"notes": ["The direction of the lowest principal value lies 1° from the normal to a and b.", "The conductivity would be 8% higher without four-phonon scattering, and unchanged in the relaxation-time approximation.", "Our own correction for the longest sound waves, which phono3py's mesh samples poorly, gives 9% of the conductivity.", "The grains' walls are taken to scatter every phonon. The conductivity in grains includes 0.14 W/(m K) of tunnelling, which was calculated again with the walls' scattering added to the modes' widths. The values by axis within one grain include tunnelling.", "Tunnelling isn't calculated again for the mean values without four-phonon scattering and with one isotope of each element, but is held at 0.14 W/(m K).", "By the fitted force constants, the lowest optical mode at Γ is 48 cm⁻¹, moving the atoms mostly along b, with 54% of its kinetic energy on Bi, 24% on Rb (24% on Rb2) and 13% on Se (12% on Se1); and the lowest mode of the waves that double the cell, at q = (0, 0, 1/2), is 30 cm⁻¹, moving the atoms mostly along b, with 68% of its kinetic energy on Bi and 25% on Se (13% on Se2 and 12% on Se1). Under 40 cm⁻¹ the fit can be off by tens of cm⁻¹, and can hide a weak instability. A mode can be low because its atoms are heavy, so these shares needn't show which atom is held most loosely.", "A separate calculation of its harmonic spectrum, by frozen waves, found no imaginary mode at its own wavevectors."]}, "run_times": {"this_property": ["Drawing of randomly displaced supercells: 1 s on 4 vCPUs (Intel Xeon).", "r²SCAN+rVV10 single point, 138 runs: from 7 s (32 atoms, 2×2×2 k-mesh) to 36 s (40 atoms, 2×2×2 k-mesh) on 16 vCPUs, summing to 38 min.", "r²SCAN+rVV10 single point, 44 runs: from 19 s to 73 s (both of those: 24 atoms, 2×2×2 k-mesh) on 4 vCPUs (Intel Xeon), summing to 25 min.", "r²SCAN DFPT permittivity and Born charges with their ground state (8 atoms, 72 k-points, further k-points of its own for the field's response): 37 s on 16 vCPUs (Intel Xeon).", "phono3py and FourPhonon, phonon Boltzmann transport with three-phonon scattering and randomly sampled four-phonon processes, after a fit of force constants to given forces (8 atoms, 1,377 three-phonon q-points): 5.7 min on 16 vCPUs (AMD EPYC).", "Together these used 13 vCPU-hours."]}}